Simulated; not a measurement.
{"material": "amorphous Zr₀.₆Al₀.₄O₁.₈ on Si", "family": "amorphous insulators on silicon, germanium and other cubic channels", "design": {"channel": "Si", "host": "Zr", "guest": "Al", "share": 0.4, "nitrogen": 0}, "what": "one periodic stack of amorphous Zr₀.₆Al₀.₄O₁.₈ and Si(001), with two interfaces", "formula": "Al16Zr24O88Si88", "method": "A stack is periodic, with two abrupt interfaces on Si(001), and has no native oxide, interlayer, hydrogen or fixed charge. The insulator has just enough extra anions to take the electrons of the faces' cut bonds. The insulator was melted and quenched between the faces by the learned potential PET-MAD, with every mass set to 25 u, under restraints that keep the channel whole, its back bonds free of anions, the anions apart and the film unpolarised. Then r²SCAN relaxed it for up to about eight steps at one k-point, with the channel's inner planes held, and lined up the two sides by the potentials at their atoms. The insulator's edges are medians over 6 cells of the glass alone, which PET-MAD quenched and r²SCAN relaxed. They are from PBE0 with 1/ε∞ of exact exchange, in one snapshot of PET-MAD's zero-point and 300 K vibrations. The channel's edges are HSE06's at r²SCAN's lattice, with the valence edge raised as spin–orbit coupling raises r²SCAN's. The code is our DFT code, but for the channel's lattice and spin–orbit shift and the glass's ε∞, which are VASP's.", "check_against_measurements": {"summary": "This method failed its check, against internal photoemission from one group on 12 channels and photoemission from seven groups on silicon. Between channels, a change in the insulator's conduction edge over the channel's valence edge was 0.68 eV off (root mean square), where 0.5 was allowed and predicting no change gives 0.70. A change of insulator was 0.69 eV off for electrons, against 0.64, and 0.87 for holes, against 0.92. Without silica, both were about twice as far off as predicting no change. Against internal photoemission, the conduction edges of insulators other than silica lay 0.5 eV too low on silicon, on average, and 0.5 eV too high on germanium. Barriers for holes were 0.7 eV too high on average, and Al₂O₃'s and HfO₂'s on silicon 0.9 to 2.3 eV too high. Nine of the alloy channels weren't compared, SiGe among them. The channel's gap, which the barrier for electrons subtracts, is unchecked, as are the density, the permittivity and the bonds.", "properties": {}}, "caveats": ["The potential feels no long-range field, and it sets where the ions near the interface end up, and so the interface's dipole. Melting eight pairs again in r²SCAN moved their mean barriers by up to 0.7 eV, and the standard errors leave that out.", "A stack has a gap if r²SCAN gives it over 0.3 eV at its one k-point. The others are averaged in, and the mean is unsound if they are the majority.", "By our own rule, a cell is partly crystallised if its cations' strongest Bragg peak is over half a perfect crystal's. Glassy ones have 0.15 to 0.4 of it, and some lie between.", "The hybrid's gaps of these glasses can miss those of real films by about 2 eV either way. Silica's is 9.9 eV against a measured 8.9 (Afanas'ev and Stesmans, 2000)."], "why_null": "On silicon, melts by this potential put the conduction edges of Al₂O₃, AlN and ZrO₂ 0.9 to 1.7 eV below those from internal photoemission, so such melts' barriers are left null where the cations are mostly Al or mostly Zr.", "against_photoemission": "This very pair wasn't compared. In the check's ZrO₂ on Si, the insulator's conduction edge over the channel's valence edge is 0.57 eV below the median of 3 series of measurements (whose values span 1.0 eV), and the barrier for holes is 0.30 eV above the median of 3 series of measurements (whose values span 0.6 eV). This design may miss by another amount.", "this_stack": {"electron_barrier_ev": null, "hole_barrier_ev": null, "r2scan_gap_at_one_k_point_ev": 1.222}, "mean_of_all_stacks": {"electron_barrier_ev": null, "hole_barrier_ev": null, "percent_with_a_gap": 100.0}, "partly_crystallised": false, "strongest_bragg_peak_of_the_cations": 0.278, "mean_atom_of_the_channel_faces": {"bonds_to_insulator_anions": 2.0, "bonds_to_insulator_cations": 0.0, "bonds_along_the_face": 0.0, "share_with_under_four_bonds": 0.0}, "largest_force_left_ev_angstrom": 0.025, "quench_ps": 13.8, "structure_from_learned_potential": {"lattice_angstrom": [[10.88, 0.0, 0.0], [0.0, 10.88, 0.0], [0.0, 0.0, 29.638]], "sites_fractional": [["Si", 0.0137, 0.0247, 0.4636], ["Si", 0.2218, 0.2275, 0.4543], ["Si", 0.0266, 0.5115, 0.4614], ["Si", 0.2381, 0.7131, 0.4554], ["Si", 0.505, 0.0189, 0.4598], ["Si", 0.7288, 0.2124, 0.4615], ["Si", 0.5174, 0.5134, 0.4606], ["Si", 0.7255, 0.7229, 0.4663], ["Si", 0.1186, 0.3721, 0.4105], ["Si", 0.3697, 0.1223, 0.4113], ["Si", 0.1223, 0.8713, 0.4192], ["Si", 0.3774, 0.6114, 0.409], ["Si", 0.6295, 0.3688, 0.4178], ["Si", 0.8722, 0.1175, 0.413], ["Si", 0.62, 0.8685, 0.4183], ["Si", 0.8714, 0.6187, 0.4189], ["Si", 0.9932, 0.2464, 0.3666], ["Si", 0.2446, 0.9934, 0.3682], ["Si", 0.9948, 0.749, 0.3709], ["Si", 0.2472, 0.4923, 0.3651], ["Si", 0.4989, 0.2519, 0.3685], ["Si", 0.7454, 0.9917, 0.3687], ["Si", 0.4998, 0.7493, 0.3677], ["Si", 0.7503, 0.4968, 0.3697], ["Si", 0.125, 0.125, 0.3212], ["Si", 0.375, 0.375, 0.3212], ["Si", 0.125, 0.625, 0.3212], ["Si", 0.375, 0.875, 0.3212], ["Si", 0.625, 0.125, 0.3212], ["Si", 0.875, 0.375, 0.3212], ["Si", 0.625, 0.625, 0.3212], ["Si", 0.875, 0.875, 0.3212], ["Si", 0.0, 0.0, 0.2753], ["Si", 0.25, 0.25, 0.2753], ["Si", 0.0, 0.5, 0.2753], ["Si", 0.25, 0.75, 0.2753], ["Si", 0.5, 0.0, 0.2753], ["Si", 0.75, 0.25, 0.2753], ["Si", 0.5, 0.5, 0.2753], ["Si", 0.75, 0.75, 0.2753], ["Si", 0.125, 0.375, 0.2294], ["Si", 0.375, 0.125, 0.2294], ["Si", 0.125, 0.875, 0.2294], ["Si", 0.375, 0.625, 0.2294], ["Si", 0.625, 0.375, 0.2294], ["Si", 0.875, 0.125, 0.2294], ["Si", 0.625, 0.875, 0.2294], ["Si", 0.875, 0.625, 0.2294], ["Si", 0.0, 0.25, 0.1835], ["Si", 0.25, 0.0, 0.1835], ["Si", 0.0, 0.75, 0.1835], ["Si", 0.25, 0.5, 0.1835], ["Si", 0.5, 0.25, 0.1835], ["Si", 0.75, 0.0, 0.1835], ["Si", 0.5, 0.75, 0.1835], ["Si", 0.75, 0.5, 0.1835], ["Si", 0.125, 0.125, 0.1377], ["Si", 0.375, 0.375, 0.1377], ["Si", 0.125, 0.625, 0.1377], ["Si", 0.375, 0.875, 0.1377], ["Si", 0.625, 0.125, 0.1377], ["Si", 0.875, 0.375, 0.1377], ["Si", 0.625, 0.625, 0.1377], ["Si", 0.875, 0.875, 0.1377], ["Si", 0.9981, 0.0067, 0.093], ["Si", 0.2508, 0.2483, 0.0921], ["Si", 0.9981, 0.5067, 0.0928], ["Si", 0.253, 0.7452, 0.0921], ["Si", 0.5001, 0.0025, 0.091], ["Si", 0.7495, 0.2528, 0.0885], ["Si", 0.5075, 0.499, 0.0895], ["Si", 0.7496, 0.7471, 0.0905], ["Si", 0.1307, 0.3865, 0.0509], ["Si", 0.3746, 0.127, 0.0439], ["Si", 0.1262, 0.8787, 0.0518], ["Si", 0.3849, 0.6282, 0.0444], ["Si", 0.6358, 0.3847, 0.0381], ["Si", 0.8846, 0.1331, 0.0433], ["Si", 0.629, 0.8789, 0.0459], ["Si", 0.8806, 0.628, 0.0431], ["Si", 0.0041, 0.2819, 0.0017], ["Si", 0.2627, 0.9744, 0.0028], ["Si", 0.9876, 0.7832, 0.0034], ["Si", 0.2733, 0.4839, 0.0029], ["Si", 0.4821, 0.272, 0.9989], ["Si", 0.7758, 0.9838, 0.0013], ["Si", 0.4843, 0.778, 0.9991], ["Si", 0.7985, 0.4888, 0.9887], ["Zr", 0.817, 0.8083, 0.8142], ["O", 0.8752, 0.4957, 0.5898], ["O", 0.3299, 0.7364, 0.4972], ["Zr", 0.8715, 0.473, 0.7263], ["O", 0.7886, 0.5834, 0.6799], ["O", 0.4528, 0.4747, 0.5094], ["O", 0.3951, 0.9812, 0.6412], ["O", 0.2158, 0.5065, 0.7143], ["O", 0.0583, 0.0737, 0.7206], ["Zr", 0.1219, 0.1927, 0.6134], ["O", 0.5018, 0.6789, 0.8376], ["O", 0.341, 0.5251, 0.5844], ["Zr", 0.7341, 0.1974, 0.7157], ["Zr", 0.5798, 0.5211, 0.7202], ["Zr", 0.344, 0.3443, 0.5563], ["Zr", 0.6206, 0.0786, 0.817], ["O", 0.2543, 0.1736, 0.8973], ["O", 0.8184, 0.075, 0.6716], ["O", 0.5832, 0.6706, 0.6741], ["Al", 0.0835, 0.9919, 0.8135], ["Al", 0.0335, 0.8051, 0.7334], ["O", 0.6651, 0.4889, 0.8595], ["Zr", 0.4956, 0.8011, 0.6303], ["O", 0.1184, 0.3922, 0.879], ["O", 0.2425, 0.0227, 0.803], ["O", 0.6904, 0.7572, 0.7633], ["O", 0.616, 0.1162, 0.4706], ["O", 0.1137, 0.6633, 0.8682], ["O", 0.2788, 0.296, 0.4976], ["O", 0.5256, 0.2202, 0.9506], ["O", 0.0448, 0.8065, 0.5759], ["O", 0.8878, 0.879, 0.7151], ["O", 0.0829, 0.8529, 0.6772], ["Al", 0.6151, 0.1152, 0.9222], ["O", 0.1854, 0.7422, 0.7474], ["O", 0.9462, 0.0093, 0.5142], ["O", 0.2232, 0.5179, 0.9531], ["O", 0.0644, 0.7485, 0.9588], ["O", 0.7913, 0.7721, 0.5126], ["Zr", 0.4279, 0.0452, 0.5713], ["O", 0.1211, 0.1272, 0.4733], ["O", 0.7914, 0.2325, 0.5101], ["O", 0.9671, 0.1277, 0.9031], ["O", 0.1912, 0.9939, 0.9545], ["O", 0.3684, 0.8725, 0.9894], ["O", 0.8036, 0.0308, 0.5825], ["O", 0.9725, 0.6491, 0.7364], ["Al", 0.6961, 0.0286, 0.63], ["O", 0.4382, 0.1378, 0.8223], ["Zr", 0.077, 0.2403, 0.739], ["Al", 0.1147, 0.1164, 0.9253], ["O", 0.576, 0.6788, 0.5825], ["Al", 0.5334, 0.2892, 0.6246], ["O", 0.9934, 0.4459, 0.5079], ["O", 0.0381, 0.0424, 0.6268], ["O", 0.396, 0.4424, 0.8741], ["O", 0.7797, 0.5552, 0.9405], ["O", 0.4359, 0.873, 0.7419], ["Zr", 0.4751, 0.0225, 0.7005], ["O", 0.9696, 0.2436, 0.5737], ["O", 0.266, 0.1494, 0.5752], ["O", 0.7192, 0.7598, 0.8746], ["Zr", 0.3348, 0.4448, 0.7658], ["Zr", 0.0398, 0.5077, 0.8389], ["O", 0.6165, 0.0747, 0.7467], ["O", 0.9045, 0.2859, 0.7197], ["Al", 0.9726, 0.9943, 0.6785], ["O", 0.8841, 0.6292, 0.8429], ["O", 0.5118, 0.4438, 0.7896], ["Al", 0.8748, 0.1372, 0.5454], ["Zr", 0.5358, 0.8128, 0.8864], ["Al", 0.1206, 0.5871, 0.7512], ["Zr", 0.2445, 0.4561, 0.6482], ["O", 0.4992, 0.2206, 0.5695], ["O", 0.3505, 0.7935, 0.5841], ["O", 0.7113, 0.033, 0.9564], ["O", 0.3737, 0.3257, 0.6287], ["O", 0.4372, 0.9899, 0.5075], ["O", 0.6306, 0.9092, 0.6717], ["O", 0.5592, 0.8981, 0.8199], ["Zr", 0.8786, 0.8564, 0.5642], ["O", 0.8802, 0.8807, 0.9881], ["O", 0.14, 0.6054, 0.6345], ["O", 0.1069, 0.2386, 0.9649], ["O", 0.4311, 0.4363, 0.7041], ["O", 0.2073, 0.5418, 0.8007], ["O", 0.9996, 0.862, 0.7928], ["Zr", 0.3305, 0.0256, 0.8675], ["O", 0.1307, 0.6169, 0.472], ["O", 0.1384, 0.2963, 0.6732], ["O", 0.1267, 0.9566, 0.8717], ["O", 0.0154, 0.1399, 0.8054], ["Al", 0.9917, 0.407, 0.5641], ["O", 0.0226, 0.4427, 0.7685], ["Zr", 0.1629, 0.7936, 0.9049], ["O", 0.362, 0.1403, 0.724], ["Al", 0.5265, 0.771, 0.7828], ["O", 0.8978, 0.376, 0.9818], ["O", 0.7966, 0.9902, 0.8264], ["O", 0.241, 0.2847, 0.7776], ["Al", 0.3253, 0.1461, 0.7797], ["O", 0.7278, 0.2417, 0.7918], ["O", 0.8828, 0.3691, 0.844], ["Al", 0.5107, 0.5169, 0.8437], ["Zr", 0.88, 0.1796, 0.851], ["O", 0.3386, 0.7455, 0.6674], ["O", 0.7468, 0.503, 0.7716], ["O", 0.6919, 0.1719, 0.8741], ["Al", 0.3348, 0.7506, 0.7256], ["O", 0.5991, 0.1596, 0.6562], ["O", 0.3418, 0.8416, 0.8868], ["O", 0.6878, 0.37, 0.7046], ["O", 0.5813, 0.9561, 0.5917], ["Al", 0.7381, 0.3952, 0.8167], ["Zr", 0.7534, 0.7752, 0.6903], ["Zr", 0.7239, 0.5676, 0.6125], ["O", 0.4399, 0.6465, 0.7527], ["Al", 0.7669, 0.6021, 0.8845], ["O", 0.6085, 0.6277, 0.4808], ["Zr", 0.4225, 0.6473, 0.5451], ["Zr", 0.1748, 0.7756, 0.6247], ["O", 0.7984, 0.7746, 0.6211], ["Zr", 0.27, 0.3715, 0.912], ["O", 0.6199, 0.4233, 0.6187], ["O", 0.1514, 0.382, 0.5872], ["O", 0.3679, 0.3686, 0.9838], ["O", 0.5139, 0.0075, 0.8951], ["O", 0.5354, 0.7422, 0.9492]]}, "structure_after_r2scan": {"lattice_angstrom": [[10.88, 0.0, 0.0], [0.0, 10.88, 0.0], [0.0, 0.0, 29.638]], "sites_fractional": [["Si", 0.0133, 0.0265, 0.462], ["Si", 0.2215, 0.2282, 0.4534], ["Si", 0.0261, 0.5129, 0.4596], ["Si", 0.2366, 0.7145, 0.4542], ["Si", 0.5056, 0.0209, 0.4587], ["Si", 0.7286, 0.214, 0.4605], ["Si", 0.5164, 0.516, 0.4592], ["Si", 0.7248, 0.7244, 0.4647], ["Si", 0.119, 0.3733, 0.4101], ["Si", 0.3696, 0.1233, 0.4111], ["Si", 0.1219, 0.8726, 0.4189], ["Si", 0.3765, 0.6137, 0.4085], ["Si", 0.6291, 0.3703, 0.4178], ["Si", 0.8712, 0.1191, 0.4122], ["Si", 0.6196, 0.8701, 0.4181], ["Si", 0.8706, 0.6197, 0.4183], ["Si", 0.994, 0.247, 0.3661], ["Si", 0.2446, 0.9941, 0.3678], ["Si", 0.9955, 0.7493, 0.3703], ["Si", 0.2476, 0.493, 0.3647], ["Si", 0.4993, 0.2521, 0.3682], ["Si", 0.7452, 0.9921, 0.3681], ["Si", 0.5002, 0.7497, 0.3673], ["Si", 0.75, 0.4973, 0.3691], ["Si", 0.125, 0.125, 0.3212], ["Si", 0.375, 0.375, 0.3212], ["Si", 0.125, 0.625, 0.3212], ["Si", 0.375, 0.875, 0.3212], ["Si", 0.625, 0.125, 0.3212], ["Si", 0.875, 0.375, 0.3212], ["Si", 0.625, 0.625, 0.3212], ["Si", 0.875, 0.875, 0.3212], ["Si", 0.0, 0.0, 0.2753], ["Si", 0.25, 0.25, 0.2753], ["Si", 0.0, 0.5, 0.2753], ["Si", 0.25, 0.75, 0.2753], ["Si", 0.5, 0.0, 0.2753], ["Si", 0.75, 0.25, 0.2753], ["Si", 0.5, 0.5, 0.2753], ["Si", 0.75, 0.75, 0.2753], ["Si", 0.125, 0.375, 0.2294], ["Si", 0.375, 0.125, 0.2294], ["Si", 0.125, 0.875, 0.2294], ["Si", 0.375, 0.625, 0.2294], ["Si", 0.625, 0.375, 0.2294], ["Si", 0.875, 0.125, 0.2294], ["Si", 0.625, 0.875, 0.2294], ["Si", 0.875, 0.625, 0.2294], ["Si", 0.0, 0.25, 0.1835], ["Si", 0.25, 0.0, 0.1835], ["Si", 0.0, 0.75, 0.1835], ["Si", 0.25, 0.5, 0.1835], ["Si", 0.5, 0.25, 0.1835], ["Si", 0.75, 0.0, 0.1835], ["Si", 0.5, 0.75, 0.1835], ["Si", 0.75, 0.5, 0.1835], ["Si", 0.125, 0.125, 0.1377], ["Si", 0.375, 0.375, 0.1377], ["Si", 0.125, 0.625, 0.1377], ["Si", 0.375, 0.875, 0.1377], ["Si", 0.625, 0.125, 0.1377], ["Si", 0.875, 0.375, 0.1377], ["Si", 0.625, 0.625, 0.1377], ["Si", 0.875, 0.875, 0.1377], ["Si", 0.9975, 0.007, 0.0927], ["Si", 0.2502, 0.2485, 0.092], ["Si", 0.9975, 0.5072, 0.0928], ["Si", 0.2522, 0.7461, 0.0921], ["Si", 0.4991, 0.0024, 0.0908], ["Si", 0.7496, 0.253, 0.0884], ["Si", 0.5069, 0.4996, 0.0893], ["Si", 0.7486, 0.7478, 0.0903], ["Si", 0.1293, 0.3863, 0.0507], ["Si", 0.373, 0.1266, 0.0433], ["Si", 0.1245, 0.8781, 0.0513], ["Si", 0.3835, 0.629, 0.044], ["Si", 0.6348, 0.3849, 0.0377], ["Si", 0.8835, 0.1331, 0.0426], ["Si", 0.6272, 0.8794, 0.0451], ["Si", 0.8796, 0.6285, 0.0426], ["Si", 0.0016, 0.284, 0.0014], ["Si", 0.2606, 0.974, 0.0024], ["Si", 0.9852, 0.7843, 0.0029], ["Si", 0.2716, 0.484, 0.0031], ["Si", 0.4808, 0.2722, 0.999], ["Si", 0.7742, 0.9843, 0.0006], ["Si", 0.4817, 0.7791, 0.9985], ["Si", 0.7956, 0.4892, 0.9893], ["Zr", 0.8158, 0.8085, 0.8138], ["O", 0.8762, 0.4959, 0.5878], ["O", 0.3267, 0.7376, 0.4969], ["Zr", 0.8691, 0.4782, 0.7253], ["O", 0.7907, 0.5838, 0.6772], ["O", 0.4513, 0.4773, 0.5083], ["O", 0.394, 0.9803, 0.6415], ["O", 0.2133, 0.5139, 0.7138], ["O", 0.0574, 0.0811, 0.717], ["Zr", 0.1213, 0.1962, 0.6133], ["O", 0.5001, 0.6819, 0.8368], ["O", 0.3403, 0.5284, 0.5831], ["Zr", 0.7324, 0.2011, 0.7146], ["Zr", 0.5756, 0.5234, 0.7205], ["Zr", 0.3437, 0.3473, 0.5552], ["Zr", 0.6183, 0.0816, 0.8163], ["O", 0.2527, 0.1737, 0.8966], ["O", 0.8177, 0.0804, 0.6699], ["O", 0.5847, 0.6718, 0.6743], ["Al", 0.0812, 0.9948, 0.8124], ["Al", 0.033, 0.8113, 0.7311], ["O", 0.663, 0.4918, 0.8584], ["Zr", 0.4956, 0.8015, 0.6299], ["O", 0.1201, 0.3918, 0.8771], ["O", 0.2389, 0.0292, 0.8009], ["O", 0.6898, 0.7612, 0.7636], ["O", 0.6155, 0.1184, 0.4706], ["O", 0.1116, 0.6663, 0.8682], ["O", 0.28, 0.2946, 0.4973], ["O", 0.5237, 0.2235, 0.9498], ["O", 0.0458, 0.8071, 0.5742], ["O", 0.8883, 0.8836, 0.7113], ["O", 0.0854, 0.8582, 0.6752], ["Al", 0.6137, 0.118, 0.922], ["O", 0.1832, 0.7469, 0.7457], ["O", 0.9449, 0.0096, 0.5128], ["O", 0.2222, 0.518, 0.9526], ["O", 0.0606, 0.7497, 0.9574], ["O", 0.7906, 0.7717, 0.5118], ["Zr", 0.4248, 0.044, 0.5702], ["O", 0.1192, 0.1296, 0.4727], ["O", 0.7925, 0.2341, 0.5092], ["O", 0.969, 0.1258, 0.9005], ["O", 0.187, 0.9942, 0.9539], ["O", 0.3656, 0.8728, 0.987], ["O", 0.8025, 0.0317, 0.5814], ["O", 0.9691, 0.6554, 0.7344], ["Al", 0.6955, 0.03, 0.6287], ["O", 0.4358, 0.1423, 0.8206], ["Zr", 0.074, 0.2451, 0.7379], ["Al", 0.114, 0.1186, 0.9253], ["O", 0.5745, 0.6796, 0.5825], ["Al", 0.5337, 0.2892, 0.6229], ["O", 0.9951, 0.4461, 0.5063], ["O", 0.0357, 0.0439, 0.6234], ["O", 0.3928, 0.4449, 0.873], ["O", 0.7746, 0.5553, 0.9405], ["O", 0.4347, 0.8748, 0.74], ["Zr", 0.4755, 0.0248, 0.6997], ["O", 0.9706, 0.2447, 0.5725], ["O", 0.2655, 0.1511, 0.5761], ["O", 0.716, 0.762, 0.8734], ["Zr", 0.3302, 0.4512, 0.7653], ["Zr", 0.0397, 0.5105, 0.8393], ["O", 0.6169, 0.078, 0.7459], ["O", 0.9015, 0.2922, 0.7183], ["Al", 0.9719, 0.9988, 0.6755], ["O", 0.8814, 0.6304, 0.8429], ["O", 0.5073, 0.4483, 0.7887], ["Al", 0.8751, 0.138, 0.5444], ["Zr", 0.533, 0.8174, 0.886], ["Al", 0.1162, 0.5927, 0.7503], ["Zr", 0.248, 0.4606, 0.6482], ["O", 0.4974, 0.2197, 0.5685], ["O", 0.3519, 0.7982, 0.5832], ["O", 0.7099, 0.0333, 0.9552], ["O", 0.3757, 0.3303, 0.6275], ["O", 0.4368, 0.991, 0.5066], ["O", 0.6324, 0.9103, 0.6706], ["O", 0.5494, 0.9033, 0.8189], ["Zr", 0.8796, 0.8585, 0.5621], ["O", 0.8779, 0.8812, 0.9865], ["O", 0.1411, 0.6073, 0.6329], ["O", 0.1023, 0.2422, 0.9633], ["O", 0.4256, 0.4419, 0.7032], ["O", 0.2027, 0.5477, 0.7998], ["O", 0.9969, 0.8669, 0.7903], ["Zr", 0.3287, 0.0286, 0.8655], ["O", 0.1295, 0.6187, 0.4711], ["O", 0.1388, 0.3023, 0.6729], ["O", 0.1266, 0.9563, 0.8696], ["O", 0.01, 0.1412, 0.8031], ["Al", 0.9938, 0.4073, 0.5623], ["O", 0.0191, 0.4495, 0.7677], ["Zr", 0.1626, 0.7967, 0.9051], ["O", 0.3634, 0.1439, 0.7226], ["Al", 0.5244, 0.7745, 0.7824], ["O", 0.8958, 0.3771, 0.9804], ["O", 0.7914, 0.9902, 0.825], ["O", 0.2383, 0.289, 0.7756], ["Al", 0.3239, 0.1514, 0.778], ["O", 0.7255, 0.246, 0.7912], ["O", 0.8818, 0.3711, 0.8432], ["Al", 0.508, 0.5201, 0.8433], ["Zr", 0.8776, 0.1819, 0.8502], ["O", 0.3395, 0.741, 0.666], ["O", 0.7439, 0.5057, 0.7706], ["O", 0.6905, 0.1744, 0.8733], ["Al", 0.333, 0.7525, 0.7241], ["O", 0.5988, 0.1612, 0.6549], ["O", 0.3409, 0.8459, 0.885], ["O", 0.6809, 0.3722, 0.7038], ["O", 0.5794, 0.9582, 0.5913], ["Al", 0.7375, 0.3986, 0.8162], ["Zr", 0.7558, 0.7753, 0.6882], ["Zr", 0.725, 0.5667, 0.6103], ["O", 0.437, 0.6503, 0.7523], ["Al", 0.764, 0.6046, 0.8848], ["O", 0.6074, 0.6301, 0.48], ["Zr", 0.4226, 0.6494, 0.5435], ["Zr", 0.1755, 0.7773, 0.6226], ["O", 0.799, 0.7767, 0.6197], ["Zr", 0.2694, 0.3727, 0.9124], ["O", 0.6221, 0.4219, 0.6158], ["O", 0.152, 0.3832, 0.5865], ["O", 0.3656, 0.3683, 0.9837], ["O", 0.5127, 0.0126, 0.8934], ["O", 0.5325, 0.7439, 0.9479]]}, "definitions": "The barrier for holes is the channel's valence edge less the insulator's, and that for electrons is the insulator's conduction edge less the channel's. By our own rule, the glass's valence edge passes over one filled level for every 20 anions, which in oxides usually puts it 0.2 to 0.7 eV under the highest, and with nitrogen can put it further. Its conduction edge passes over up to as many empty levels that are spread over fewer than ten atoms.", "run_times": ["r²SCAN and HSE06 on the channel's crystal in our DFT code (8 atoms): 26 s on 16 vCPUs (Intel Xeon).", "melt, quench and vibrations of the glass with PET-MAD, 6 runs (112 atoms): 2,454 to 3,212 s each on 4 vCPUs (AMD EPYC).", "r²SCAN relaxation of the glass in our DFT code, 6 runs (112 atoms): 98 to 473 s each on 16 vCPUs (AMD EPYC, Intel Xeon).", "levels of the glass in our DFT code, once with HSE06 and twice with dielectric-dependent PBE0, 6 runs (112 atoms): 279 to 484 s each on 16 vCPUs (AMD EPYC, Intel Xeon).", "melt and quench of the insulator on the channel with PET-MAD, 10 runs (216 atoms): 499 to 1,306 s each on 16 vCPUs (AMD EPYC, Intel Xeon).", "r²SCAN relaxation of the stack in our DFT code, 10 runs (216 atoms): 125 to 631 s each on 16 vCPUs (Intel Xeon)."]}